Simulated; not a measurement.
{"formula": "CaIrIn3Ga", "space_group": "Pmma", "property": "optical response and colour of a metal", "method": {"name": "r²SCAN", "program": "dft", "known_error": "In our tests on 21 metals, its reflectance near 633 nm missed the measured one by 4 percentage points in the median, but by 19 to 28 in copper, TiN and AuAl₂, and in an earlier test by 38 in VN."}, "notes": ["The spectrum is that of independent particles, without local fields or spin–orbit coupling. The free electrons' damping isn't calculated, but taken as 0.1 eV. The transitions between bands are smeared by 0.1 eV, and their lifetimes, which would smooth peaks and dips, are left out.", "A reflectance is a flat surface's at normal incidence, and the colour is that of its mirror reflection in daylight. They and ε are means over polarisations. The film is free-standing and has that mean ε, and the sunlight is AM1.5G. The sphere is far smaller than the wavelength, and a value for a range is a mean over photon energy.", "The lowest plasmon is taken as the first energy at which ε₁ rises through zero with an ε₂ under 2, or under 5 if that zero is sharp. The strongest peak of energy loss can lie far higher. Over 8 eV ε₁ often grazes zero, so the plasmon can be many eV wide, and another zero could have counted. Its energy hasn't been tested against measurement."], "values": {"unscreened_plasma_energy_of_free_electrons_eV": 3.42, "least_unscreened_plasma_energy_over_polarisations_eV": 2.63, "polarisation_of_plasmon_and_onset": "along b", "lowest_plasmon_eV": 12.95, "interband_onset_eV": null, "reflectance_percent": {"450 nm": 59, "550 nm": 60, "633 nm": 60, "650 nm": 60}, "permittivity_at_633_nm": {"ε1": 3.2, "ε2": 34}, "interband_ε2": {"0.5 eV": 21, "0.75 eV": 24, "1 eV": 20, "1.25 eV": 23, "1.5 eV": 34, "2 eV": 33, "3 eV": 15, "5 eV": 7.2}, "colour_CIELAB": {"L*": 82, "a*": 0, "b*": 1, "C*": 1}, "sunlight_absorbed_by_an_opaque_piece_percent": 43, "daylight_through_a_10_nm_film_percent": 16, "width_of_hyperbolic_range_eV": 0.0, "absorption_of_a_small_sphere_in_water_um2_per_um3": {"400 to 700 nm": 12, "700 to 1350 nm": 3.4}, "mean_interband_ε2_from_800_to_2500_nm": 24}, "structure": {"cell": {"a": 8.758, "b": 4.131, "c": 7.343}, "sites": [["Ca", "2e", 0.25, 0, 0.3814], ["Ir", "2e", 0.25, 0, 0.8135], ["In", "2a", 0, 0, 0], ["In", "4j", 0.0649, 0.5, 0.6833], ["Ga", "2f", 0.25, 0.5, 0.0477]], "relaxed_in": "r²SCAN", "starting_structure": "a calculated one from the Open Quantum Materials Database"}, "ground_state": {"method": "r²SCAN", "program": "dft", "energy_above_hull_meV_per_atom": 49, "magnetic_order": "none"}, "notes_on_the_results": {"notes": ["The free electrons' plasma energy is 3.42 eV (2.6 along a, 4.4 along b and 2.9 along c). The plasmon is given for light polarised along b, where the crystal conducts best. That polarisation's ε₁ first rises through zero at 0.86 eV, but with an ε₂ of 13 that is too damped to count as a plasmon. The lowest zero that is sharp, or has little loss, is the plasmon at 12.95 eV.", "Up to 8 eV, the mean ε₂ of the transitions between bands has local peaks of 25 at 0.7 eV and 35 at 1.6 eV. For light polarised along b, the ε₂ of the transitions between bands is already over 1 at 0.3 eV, the lowest energy that is looked at, so no onset is given. A clear window, in which it stays under 1 just above the plasmon, is looked for only where the plasmon lies under 5 eV.", "At 633 nm, depending on the polarisation, it reflects 63% along a, 57% along b and 61% along c, a contrast of 7 points by the unrounded values.", "The absorption of a small sphere of it in water has no strong, clear peak between 0.5 and 5 eV, but rises to 75 μm² per μm³ by 5 eV. The sphere's plasmon needs ε₁ near −3.5 and a small ε₂.", "From 0.32 eV to 0.86 eV, ε₁ is negative for one polarisation and positive for another, and that is the widest of several such stretches. But to count as hyperbolic it has to be larger in size than ε₂ in both, and no such range is 0.05 eV wide. Within that stretch it comes nearest at 0.73 eV, where ε is 16 + 49i along a, −11 + 14i along b and 14 + 18i along c."]}, "run_times": {"this_property": ["r²SCAN single point with independent-particle optics (12 atoms, 240 k-points, 120-point k-mesh for the optics, 175 bands, k·p interpolation between the k-points): 2.4 min on 4 vCPUs (AMD EPYC)."]}}